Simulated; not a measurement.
{"formula": "Cs2AgP", "space_group": "Cmcm", "property": "electric field gradients and quadrupole couplings", "method": {"name": "r²SCAN+rVV10", "program": "dft", "known_error": "In our tests on 74 crystals, 83 quadrupole couplings of various elements lay typically 10% from the measured ones, and within 25% four times in five, though small ones can be far off."}, "notes": ["The gradients are for atoms at rest. Vzz is the tensor's principal value of largest size. A coupling is the size of eQVzz/h, for the isotope's tabulated quadrupole moment Q (Stone, IAEA, INDC(NDS)-0833, 2021).", "The remaining notes are on the crystal's structure and ground state.", "The gap in r²SCAN+rVV10 is typically 20 to 30% too narrow, by our tests."], "values": {"sites": {"Cs": {"Vzz_1e21_V_per_m2": -7.48, "asymmetry": 0.08, "Vzz_axis": "along a (along its bonds to Cs and P)", "isotope": "133Cs", "quadrupole_coupling_size_MHz": 0.62, "highest_NQR_line_MHz": 0.133}, "Ag": {"Vzz_1e21_V_per_m2": -23.5, "asymmetry": 0.04}, "P": {"Vzz_1e21_V_per_m2": -2.94, "asymmetry": 0.46}}}, "structure": {"cell": {"a": 10.896, "b": 7.937, "c": 6.251}, "sites": [["Cs", "8g", 0.1709, 0.3566, 0.25], ["Ag", "4a", 0, 0, 0], ["P", "4c", 0, 0.7638, 0.25]], "relaxed_in": "r²SCAN+rVV10", "starting_structure": "a calculated one, made by putting other elements into a structure from the Materials Project or the Crystallography Open Database and relaxing it with the learned potential PET-OMat"}, "ground_state": {"method": "r²SCAN+rVV10", "program": "dft", "energy_above_hull_meV_per_atom": 0, "magnetic_order": "none"}, "notes_on_the_results": {"notes": ["Among the atoms of Cs, Vzz lies along 2 different directions."]}, "run_times": {"this_property": ["r²SCAN+rVV10 single point with electric field gradients (8 atoms, 144 k-points): 14 s on 4 vCPUs (Intel Xeon)."]}}